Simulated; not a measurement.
{"material": "amorphous Ta₈₇Si₁₃ oxide", "family": "amorphous high-κ oxides", "design": {"base": "Ta", "second": "Si", "second_percent": 13, "third": null, "third_percent": 0, "fourth": null, "fourth_percent": 0, "nitrogen": 0}, "nominal_atomic_percent": {"O": 70.89, "Si": 3.78, "Ta": 25.33}, "method": "One cell of this glass, which learned potentials quenched from the melt and DFT then relaxed. One cell's values scatter about the glass's. Springs kept the hot anions from pairing. So fast a quench leaves more disorder than a real glass has, and the composition may really crystallise or unmix. VASP then calculated the cells in r²SCAN+rVV10 at one k-point, without spin. A cell counts as relaxed if no force is over 0.15 eV/Å. A learned potential proposes how the ions follow a strain or a field, and directions in which it slides are pinned. That can leave one cell's modulus a fifth too high. The moduli are Voigt's averages, an upper bound. Neighbours are counted within 1.32 times the cation's usual distance to its three nearest anions, and their means are over the cations. The mean bond length averages each kind of bond's median. The formation energy is from the elements' crystals and molecules, whose runs had their own cutoff and k-meshes, with no correction. The electrons' responses are plain r²SCAN's. The spectrum is of independent electrons on a finer mesh, with the empty bands raised by HSE06's shift. Tauc's line is fitted where α is 30,000 to 200,000 per cm, and no gap is given where it ends well below the cells' lowest transitions. The index is at 633 nm, from ε∞ in a finite field, with that spectrum's dispersion.", "check_against_measurements": {"summary": "Against measurements on dense films and bulk glasses of oxides and oxynitrides, this method's mean error, and its root-mean-square error in a change, were: density 1% low and 5% (45 cases); Young's modulus 18% low and 21% (29 cases); index 1% high and 3% (34 cases); dielectric constant κ 3% low and 37% (76 cases); Tauc gap 13% low and 23% (31 cases, and 1 with no value). Over amorphous materials of all sorts, they were 1% high and 2% for 50 bond lengths, and 1% high and 13% for 53 coordination numbers. No formation energy or thermal conductivity was compared.", "properties": {"density": {"bar": "met", "least_change_taken_as_resolved": "12%"}, "Young's modulus": {"bar": "missed, with an error in a change of 21% (23% among films), against a bar of 11% and 64% for predicting no change", "least_change_taken_as_resolved": "26%"}, "refractive index": {"bar": "missed, with an error in a change of 4.1% among films, against a bar of 3.5% and 19% for predicting no change", "least_change_taken_as_resolved": "7%"}, "dielectric constant κ": {"bar": "missed, with an error in a change of 37% (45% among films), against a bar of 15% and 90% for predicting no change", "least_change_taken_as_resolved": "57%"}, "Tauc gap": {"bar": "missed, with an error in a change of 23%, against a bar of 9% and 39% for predicting no change", "least_change_taken_as_resolved": "26%"}, "mean bond length": {"bar": "missed, with an error in a change of 2.7% among films, against a bar of 2% and 22% for predicting no change", "least_change_taken_as_resolved": "4%"}, "mean coordination number": {"bar": "missed, with an error in a change of 13% (15% among films), against a bar of 10% and 69% for predicting no change", "least_change_taken_as_resolved": "17%"}}}, "atoms_in_the_cell": {"O": 71, "Si": 3, "Ta": 26}, "density_g_per_cm3": 6.689, "youngs_modulus_gpa": 90.404, "mean_coordination": 5.483, "mean_bond_length_angstrom": 1.925, "formation_energy_ev_per_atom": -2.991, "bulk_modulus_gpa": 69.226, "shear_modulus_gpa": 35.249, "failures": [], "structure_from_the_learned_potential": {"cubic_cell_side_angstrom": 11.38, "positions_angstrom": {"O": [[10.058, 8.429, 3.835], [7.42, 8.143, 3.291], [8.619, 6.159, 10.177], [7.703, 9.146, 9.256], [10.933, 6.867, 11.33], [10.175, 5.285, 7.918], [5.659, 6.412, 9.267], [0.351, 3.751, 6.531], [3.444, 9.261, 2.321], [3.457, 6.898, 8.089], [11.374, 11.193, 2.348], [8.36, 9.163, 5.502], [6.236, 9.609, 1.647], [8.403, 2.786, 5.455], [2.678, 0.2, 3.057], [9.733, 10.534, 7.976], [1.137, 11.101, 8.502], [0.457, 2.229, 9.927], [11.298, 10.158, 5.666], [1.395, 8.95, 0.582], [8.736, 10.854, 3.4], [7.29, 4.387, 7.23], [7.008, 0.753, 5.622], [5.26, 1.935, 2.313], [10.643, 1.759, 7.552], [10.236, 0.82, 4.867], [5.593, 6.798, 6.524], [6.901, 2.269, 11.045], [2.966, 5.581, 5.765], [10.378, 8.007, 6.642], [4.391, 0.77, 4.913], [11.022, 10.832, 10.584], [6.172, 5.122, 4.572], [8.443, 0.381, 10.188], [0.482, 6.188, 4.983], [5.242, 2.823, 6.3], [2.936, 2.886, 4.847], [1.044, 7.023, 9.373], [1.722, 6.312, 1.518], [2.966, 2.896, 7.788], [0.846, 3.946, 3.626], [3.342, 4.993, 2.908], [1.696, 0.891, 6.228], [7.895, 7.187, 7.584], [5.647, 9.97, 4.343], [7.916, 2.05, 2.787], [6.894, 10.014, 7.153], [4.302, 9.166, 6.453], [10.564, 4.694, 10.27], [6.975, 1.727, 8.441], [5.504, 7.105, 1.997], [9.941, 8.328, 9.19], [8.917, 9.38, 0.436], [8.391, 3.943, 0.975], [2.934, 1.56, 10.029], [0.904, 9.222, 3.582], [2.525, 2.664, 2.128], [4.461, 7.327, 4.247], [1.951, 8.158, 6.049], [1.123, 4.353, 8.807], [1.998, 4.051, 0.048], [9.08, 2.866, 9.341], [3.895, 4.655, 9.599], [8.508, 6.547, 5.031], [4.472, 0.391, 7.383], [5.922, 4.47, 1.884], [8.717, 6.685, 1.47], [11.082, 4.589, 1.553], [6.67, 7.756, 11.218], [1.89, 0.035, 0.536], [3.353, 6.996, 10.704]], "Si": [[7.904, 1.864, 9.788], [4.05, 6.256, 9.443], [8.574, 8.026, 4.386]], "Ta": [[7.079, 5.854, 6.095], [0.276, 8.011, 5.274], [10.555, 10.492, 3.828], [3.681, 7.303, 6.265], [9.675, 5.246, 0.565], [1.644, 4.389, 1.899], [3.646, 1.751, 3.324], [1.447, 4.472, 5.289], [7.649, 8.282, 1.306], [6.814, 2.887, 1.468], [1.519, 7.252, 11.317], [10.777, 3.537, 8.487], [5.435, 10.605, 6.164], [10.636, 6.534, 9.317], [7.288, 7.258, 9.508], [8.671, 9.045, 7.371], [2.48, 3.41, 9.675], [0.126, 0.223, 6.986], [1.756, 10.227, 2.063], [9.403, 10.149, 10.117], [8.4, 1.178, 4.38], [5.121, 8.844, 2.964], [1.287, 0.592, 10.224], [3.464, 1.726, 6.466], [6.955, 2.535, 6.748], [5.019, 5.694, 3.13]]}}, "structure_relaxed_by_dft": {"cubic_cell_side_angstrom": 11.373, "positions_angstrom": {"O": [[10.055, 8.42, 3.811], [7.411, 8.153, 3.298], [8.621, 6.181, 10.193], [7.707, 9.154, 9.233], [10.937, 6.852, 11.335], [10.143, 5.298, 7.913], [5.663, 6.395, 9.278], [0.314, 3.752, 6.533], [3.437, 9.237, 2.299], [3.463, 6.898, 8.093], [0.025, 11.219, 2.377], [8.384, 9.189, 5.481], [6.234, 9.618, 1.649], [8.389, 2.797, 5.45], [2.698, 0.182, 3.057], [9.738, 10.54, 7.957], [1.134, 11.097, 8.481], [0.464, 2.236, 9.927], [11.324, 10.13, 5.65], [1.383, 8.935, 0.582], [8.74, 10.872, 3.383], [7.287, 4.375, 7.255], [6.995, 0.755, 5.62], [5.249, 1.944, 2.308], [10.632, 1.764, 7.56], [10.217, 0.781, 4.937], [5.603, 6.785, 6.523], [6.89, 2.254, 11.029], [2.96, 5.565, 5.767], [10.373, 8.011, 6.628], [4.391, 0.77, 4.913], [11.026, 10.831, 10.585], [6.192, 5.114, 4.577], [8.446, 0.38, 10.168], [0.484, 6.171, 4.981], [5.216, 2.844, 6.293], [2.92, 2.88, 4.837], [1.052, 7.008, 9.378], [1.726, 6.318, 1.575], [2.936, 2.904, 7.78], [0.842, 3.932, 3.631], [3.368, 4.95, 2.911], [1.685, 0.902, 6.21], [7.907, 7.184, 7.577], [5.629, 9.958, 4.342], [7.908, 2.064, 2.788], [6.887, 9.99, 7.125], [4.299, 9.152, 6.455], [10.55, 4.685, 10.26], [6.951, 1.71, 8.429], [5.536, 7.097, 1.994], [9.944, 8.343, 9.187], [8.918, 9.379, 0.445], [8.387, 3.929, 0.958], [2.941, 1.561, 10.025], [0.906, 9.201, 3.568], [2.494, 2.642, 2.114], [4.465, 7.316, 4.249], [1.964, 8.133, 6.019], [1.111, 4.363, 8.792], [1.993, 4.096, 0.042], [9.054, 2.869, 9.33], [3.885, 4.647, 9.589], [8.513, 6.549, 5.028], [4.442, 0.39, 7.388], [5.934, 4.47, 1.875], [8.704, 6.679, 1.478], [11.072, 4.581, 1.551], [6.664, 7.791, 11.196], [1.91, 0.027, 0.527], [3.365, 6.983, 10.721]], "Si": [[7.884, 1.855, 9.769], [4.05, 6.249, 9.45], [8.573, 8.028, 4.383]], "Ta": [[7.102, 5.846, 6.115], [0.283, 8.003, 5.248], [10.552, 10.483, 3.832], [3.691, 7.287, 6.264], [9.658, 5.243, 0.566], [1.639, 4.386, 1.902], [3.635, 1.755, 3.315], [1.441, 4.46, 5.296], [7.639, 8.288, 1.312], [6.806, 2.876, 1.459], [1.527, 7.227, 11.334], [10.756, 3.544, 8.475], [5.414, 10.604, 6.156], [10.63, 6.534, 9.319], [7.284, 7.263, 9.5], [8.676, 9.049, 7.357], [2.46, 3.404, 9.663], [0.109, 0.227, 6.961], [1.758, 10.221, 2.05], [9.407, 10.14, 10.116], [8.39, 1.187, 4.387], [5.113, 8.828, 2.955], [1.295, 0.586, 10.203], [3.454, 1.735, 6.457], [6.933, 2.535, 6.744], [5.042, 5.682, 3.139]]}}, "run_times": ["melt and quench on the learned potential PET-MAD-S 1.6 (with VASP's single points, to correct its pressure), 5 runs (103 atoms): 3,853 to 8,124 s each on 4 vCPUs (AMD EPYC, Intel Xeon).", "r²SCAN+rVV10 relaxation in VASP, 6 runs (100 to 103 atoms): 278 to 2,925 s each on 16 vCPUs (AMD EPYC, Intel Xeon).", "r²SCAN response to a field in VASP, 4 runs (103 atoms): 1,064 to 2,013 s each on 16 vCPUs (AMD EPYC, Intel Xeon).", "r²SCAN response to a field in VASP (again, by damped steps, as the Born charges had missed their sum rule) (103 atoms): 3,496 s on 16 vCPUs (Intel Xeon).", "r²SCAN+rVV10 force constants in VASP, 4 runs (103 atoms): 669 to 1,070 s each on 16 vCPUs (AMD EPYC).", "r²SCAN+rVV10 elastic constants in VASP, 6 runs (100 to 103 atoms): 776 to 1,326 s each on 16 vCPUs (AMD EPYC, Intel Xeon).", "HSE06 levels in VASP, 4 runs (103 atoms): 207 to 348 s each on 16 vCPUs (AMD EPYC, Intel Xeon).", "r²SCAN optical spectrum in VASP, 4 runs (103 atoms): 545 to 918 s each on 16 vCPUs (AMD EPYC, Intel Xeon).", "melt and quench on the learned potential PET-MAD-S 1.6 (100 atoms): 5,148 s on 4 vCPUs (Intel Xeon)."]}